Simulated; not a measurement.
{"formula": "BaYS2F", "space_group": "P4/mmm", "property": "refractive index and optical absorption", "method": {"name": "r²SCAN+rVV10 by independent particles, moved to HSE06's gap, without excitons, local fields, phonons or spin–orbit coupling", "program": "dft", "known_error": "In our tests on 54 crystals with direct gaps over 1.2 eV, it missed the refractive index measured below the gap by 3% on average, while Abbe numbers were about a quarter too high, and absorption near the edge was often only half the measured."}, "notes": ["The onsets share the error of HSE06's gap. In our tests on 150 semiconductors to which it gave 1 to 4 eV, HSE06 missed the measured gap by 0.3 eV on average, and was up to about 1 eV too narrow in ionic ones.", "The remaining notes are on the crystal's structure and ground state.", "The gap in r²SCAN+rVV10 is typically 20 to 30% too narrow, by our tests."], "structure": {"cell": {"a": 5.328, "c": 4.324}, "sites": [["Ba", "1a", 0, 0, 0], ["Y", "1d", 0.5, 0.5, 0.5], ["S", "2e", 0, 0.5, 0.5], ["F", "1c", 0.5, 0.5, 0]], "relaxed_in": "r²SCAN+rVV10", "starting_structure": "a calculated one from the Alexandria database"}, "values": {"refractive_index_at_long_wavelengths": 2.12, "electronic_permittivity": 4.5, "refractive_index_at_589_nm": 2.21, "refractive_index_at_589_nm_by_polarisation": {"across c": 2.29, "along c": 2.05}, "birefringence_at_long_wavelengths": 0.196, "birefringence_at_589_nm": 0.245, "abbe_number": 16, "onset_of_direct_absorption_at_1_per_μm_eV": 3.23, "onset_above_band_gap_eV": 0.37, "onset_of_direct_absorption_at_10_per_μm_eV": 3.94, "direct_absorption_at_589_nm_per_μm": 0, "efficiency_of_an_ideal_solar_cell_0.5_μm_thick_by_direct_absorption_percent": 2.2}, "ground_state": {"method": "r²SCAN+rVV10", "program": "dft", "energy_above_hull_meV_per_atom": 48, "magnetic_order": "none"}, "notes_on_the_results": {"notes": ["Every transition is moved up by 0.60 eV, which makes the least direct gap 3.22 eV, as in HSE06. The band gap in HSE06 is 2.86 eV, and without phonons nothing is absorbed between the two.", "The transition across r²SCAN+rVV10's least direct gap, at Γ, is allowed: its Kane energy 2|p|²/m is 3.85 eV, as a mean over polarisations (5.8 across c and 0.00 along c). That is summed over the 2 transitions within about 0.03 eV of the lowest.", "Some polarisation reaches 1 per μm at 3.22 eV, and at 4.09 eV all of them do, a spread of 0.87 eV. By axis, it is first reached at 3.22 eV across c and 4.09 eV along c.", "Up to 10 eV, the mean ε₂, smoothed, has a peak of 8.4 at 7.1 eV.", "Sunlight (AM1.5G) offers 2.7 mA/cm² above the band gap of 2.86 eV, of which a film 500 nm thick on a mirror, with no reflection at its front, absorbs 1.0 by direct transitions. With only the radiative loss of a perfect absorber with that gap, a film's efficiency would be 2.2%. With so indirect a gap a real film also absorbs with a phonon's help, as silicon does, and could be far more efficient."]}, "run_times": {"this_property": ["HSE06 single point with band energies (5 atoms, 108 k-points, bands at 2 k-points): 14 s on 16 vCPUs (AMD EPYC).", "r²SCAN+rVV10 single point with independent-particle optics, 2 runs (5 atoms, 128 k-points): 10 s (1 k-point for the optics, 21 empty bands) and 1.9 min (34 empty bands) on 4 vCPUs (AMD EPYC).", "Together these used 12 vCPU-minutes."]}}